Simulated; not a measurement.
{"formula": "C24H32CdN4O14S2", "space_group": "P-1", "property": "effective masses", "method": {"name": "r²SCAN+rVV10 without spin–orbit coupling or phonons, as the bare bands' conductivity masses, averaged over each edge's carriers at 300 K", "program": "The DFT code and BoltzTraP2 26.3.1"}, "notes": ["A carrier's mass is the harmonic mean over directions.", "The distance to the next band is the least at one k-point, among the states within 0.1 eV of the edge.", "A density-of-states mass gives the effective density of states at 300 K, and can lie under the conductivity mass where a band isn't parabolic.", "Values are capped at 50 mₑ. A heavier mass is only rough, and the interpolation's noise can make it far too light.", "Coordinates of k are in the reciprocal axes of the conventional cell.", "The remaining notes are on the crystal's structure and ground state.", "The gap in r²SCAN+rVV10 is typically 20 to 30% too narrow, by our tests."], "caution": "Some of these results are doubtful; see the notes after them.", "values": {"electron_mass_mₑ": 21, "electron_masses_by_direction_mₑ": {"at 19° from [1−10]": 9.4, "at 6° from [110]": 28, "normal to the ab plane": "over 50"}, "electron_density_of_states_mass_mₑ": 11, "effective_density_of_conduction_states_at_300_K_per_cm3": 9.4e+20, "conduction_bottom_at": "zone-boundary point k = (0, 0.5, 0.5)", "distance_to_the_next_conduction_band_eV": 0.07, "hole_mass_mₑ": "over 50", "hole_masses_by_direction_mₑ": {"at 20° from [1−1−1]": "over 50", "at 5° from [01−1]": "over 50", "at 25° from [110]": "over 50"}, "hole_density_of_states_mass_mₑ": 19, "effective_density_of_valence_states_at_300_K_per_cm3": 2e+21, "valence_top_at": "zone-boundary point k = (0, 0, 0.5)", "distance_to_the_next_valence_band_eV": 0.56}, "structure": {"cell": {"a": 6.66, "b": 10.318, "c": 11.445, "alpha": 76.49, "beta": 74.61, "gamma": 81.12}, "sites": [["N", "2i", 0.1787, 0.7934, 0.0482], ["N", "2i", 0.4177, 0.3203, 0.2454], ["H", "2i", 0.0654, 0.1031, 0.625], ["H", "2i", 0.0921, 0.3002, 0.8783], ["H", "2i", 0.0677, 0.79, 0.6599], ["H", "2i", 0.085, 0.1379, 0.18], ["H", "2i", 0.0818, 0.483, 0.2043], ["H", "2i", 0.1132, 0.6821, 0.774], ["H", "2i", 0.1313, 0.7053, 0.4757], ["H", "2i", 0.2174, -0.0033, 0.1894], ["H", "2i", 0.2504, 0.9021, 0.4507], ["H", "2i", 0.2862, 0.5558, 0.5587], ["H", "2i", 0.2634, 0.3157, 0.2514], ["H", "2i", 0.2978, 0.9317, 0.5689], ["H", "2i", 0.333, 0.3433, 0.9445], ["H", "2i", 0.466, 0.8703, -0.0184], ["H", "2i", 0.4825, 0.3625, 0.6596], ["H", "2i", 0.5019, 0.2322, 0.2705], ["Cd", "1a", 0, 0, 0], ["C", "2i", -0.003, 0.6878, 0.4476], ["C", "2i", 0.0606, 0.4421, 0.5309], ["C", "2i", 0.0761, 0.6862, 0.1087], ["C", "2i", 0.1137, 0.2023, 0.6102], ["C", "2i", 0.1755, 0.5646, 0.1553], ["C", "2i", 0.2358, 0.4577, 0.5709], ["C", "2i", 0.2872, 0.2207, 0.6482], ["C", "2i", 0.3483, 0.3487, 0.6287], ["C", "2i", 0.3871, 0.7819, 0.0304], ["C", "2i", 0.3921, 0.5527, 0.1378], ["C", "2i", 0.4985, 0.6636, 0.0728], ["C", "2i", 0.4814, 0.5725, 0.8144], ["O", "2i", -0.0013, 0.739, 0.7413], ["O", "2i", 0.145, 0.0639, 0.1353], ["O", "2i", 0.2002, 0.8938, 0.5397], ["O", "2i", 0.3083, 0.0776, 0.8639], ["O", "2i", 0.2899, 0.5701, 0.8316], ["O", "2i", 0.4008, 0.9643, 0.6893], ["O", "2i", 0.3667, 0.8857, 0.29], ["S", "2i", 0.4164, 0.0835, 0.7333]], "relaxed_in": "r²SCAN+rVV10", "starting_structure": "a measured one from the Crystallography Open Database"}, "ground_state": {"method": "r²SCAN+rVV10", "program": "dft", "energy_above_hull_meV_per_atom": 166, "magnetic_order": "none"}, "notes_on_the_results": {"notes": ["Electrons, whose edge lies at the zone-boundary point k = (0, 0.5, 0.5): 9.37 mₑ at 19° from [1−10], 27.6 at 6° from [110] and 2500 normal to the ab plane, with a harmonic mean of 20.9. Their density-of-states mass, with all bands and valleys, is 11.2 mₑ. At the edge's own wavevector, the next band lies 0.21 eV higher. Among the states within 0.1 eV of the edge, that vertical distance falls to about 0.07 eV.", "The valence band comes within 0.02 eV of its top at the zone-boundary point k = (0, 0.5, 0.5) too.", "Holes, whose edge lies at the zone-boundary point k = (0, 0, 0.5): 180 mₑ at 20° from [1−1−1], 300 at 5° from [01−1] and 2800 at 25° from [110], with a harmonic mean of 320. Their band comes within 0.02 eV of that edge at the zone-boundary point k = (0, 0.5, 0.5), where the gap counts as direct. Their density-of-states mass, with all bands and valleys, is 18.5 mₑ. At the edge's own wavevector, the next band lies 0.58 eV lower. Among the states within 0.1 eV of the edge, that vertical distance falls to about 0.56 eV.", "The remaining notes are on the crystal's structure and ground state.", "Its volume ends 8% smaller than in the measured structure from which it began. The calculation leaves out thermal and zero-point expansion."], "on_the_method": {"known_error": "We have no test on bands as narrow as its electrons' and holes', whose masses depend strongly on the functional, and whose real carriers often hop as small polarons."}}, "run_times": {"this_property": ["r²SCAN+rVV10 single point with band energies, 5 runs (77 atoms, 18 k-points): from 14 s (bands at 1 k-point) to 2.5 min (bands at 320 k-points) on 16 vCPUs (AMD EPYC), summing to 6.0 min.", "BoltzTraP2, band interpolation and Boltzmann transport (77 atoms, 4 bands, 151 irreducible k-points): 3 s on 4 vCPUs (AMD EPYC).", "Together these used 96 vCPU-minutes."]}}